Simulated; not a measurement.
{"formula": "YScNiRu", "space_group": "P4mm", "property": "relaxed structure and formation energy", "method": {"name": "r²SCAN", "program": "dft", "known_error": "On alloys and other crystals with few anions or none in our tests, it missed measured formation enthalpies by 0.05 eV per atom and volumes by 1.5% on average. Its competing phases and elements may have used any of our builds. Put on one zero, their energies agreed within 0.13 meV per atom in nine of ten, but about one magnetic run in fifty ended in another state."}, "notes": ["A learned potential took the relaxation's first steps, and DFT finished it. No distortion of lower symmetry was looked for, except any that an order of spins or orbitals brings, so the crystal may be unstable against one.", "The hull is built from a list of measured and predicted phases of these elements, in the same method. Most of those were relaxed by a learned potential and then loosely by DFT, which in a few left the potential's cell as it was.", "In our tests the cohesive energies of 22 transition metals missed by 0.4 eV per atom on average, and a compound carries its elements' errors in proportion.", "The states at the Fermi level are averaged over about 0.1 eV.", "Our list of phases has no other structure of this formula, so none was compared."], "values": {"formation_energy_eV_per_atom": -0.448, "energy_above_hull_meV_per_atom": 27, "cohesive_energy_eV_per_atom": 5.22, "band_gap_eV": 0.0, "states_at_fermi_level_per_eV_per_atom": 0.36, "unenhanced_sommerfeld_coefficient_mJ_per_K2_per_mol_of_atoms": 0.85, "density_g_per_cm3": 6.91, "volume_Å3_per_atom": 17.63, "magnetic_order": "none", "dimensions_of_bonding": 3, "is_polar": true, "nearest_neighbours_Å": {"Sc–Ru": 2.75, "Sc–Ni": 2.77, "Y–Ru": 2.92}, "neighbours": {"Y": "4 Ru at 2.92 Å, 4 Ni at 2.92 Å, 2 Sc at 3.22 and 3.26 Å and 4 Y at 3.30 Å", "Sc": "4 Ru at 2.75 Å, 4 Ni at 2.77 Å, 2 Y at 3.22 and 3.26 Å and 4 Sc at 3.30 Å", "Ni": "4 Sc at 2.77 Å, 4 Y at 2.92 Å, 1 Ru at 2.97 Å and 4 Ni at 3.30 Å", "Ru": "4 Sc at 2.75 Å, 4 Y at 2.92 Å, 1 Ni at 2.97 Å and 4 Ru at 3.30 Å"}, "lowest_mixture_of_other_formulas": [{"formula": "Sc4NiRu3", "space_group": "P4/mmm", "share_of_atoms": 0.5, "formation_energy_eV_per_atom": -0.587, "structure_is_from": "Alexandria"}, {"formula": "YNi", "space_group": "Pnma", "share_of_atoms": 0.25, "formation_energy_eV_per_atom": -0.374, "structure_is_from": "the Materials Project"}, {"formula": "Y2NiRu", "space_group": "P4/mmm", "share_of_atoms": 0.25, "formation_energy_eV_per_atom": -0.353, "structure_is_from": "OQMD"}], "energy_above_that_mixture_meV_per_atom": 27}, "structure": {"cell": {"a": 3.298, "c": 6.482}, "sites": [["Y", "1a", 0, 0, 0], ["Sc", "1a", 0, 0, 0.4972], ["Ni", "1b", 0.5, 0.5, 0.7287], ["Ru", "1b", 0.5, 0.5, 0.2711]], "relaxed_in": "r²SCAN", "before_relaxation": {"source": "a calculated one from the Alexandria database", "space_group": "P4mm", "cell": {"a": 3.314, "c": 6.562}, "sites": [["Y", "1a", 0, 0, 0], ["Sc", "1a", 0, 0, 0.4962], ["Ni", "1b", 0.5, 0.5, 0.7277], ["Ru", "1b", 0.5, 0.5, 0.2707]]}}, "notes_on_the_results": {"notes": ["The formation energy is relative to hcp Y (ferromagnetic in r²SCAN, unlike the real metal; the moments lower that metal by about 40 meV per Y atom), hcp Sc (ferromagnetic in r²SCAN, unlike the real metal; the moments lower that metal by about 40 meV per Sc atom), ferromagnetic fcc Ni and hcp Ru.", "No lower state came from starting with parallel or opposed spins. The first, coarse run had moments, which died in the relaxation."]}, "run_times": {"relaxation_and_ground_state": ["The learned potential PET-OMat, first guess at the structure, which DFT may not use (4 atoms): 9 s on 4 vCPUs (AMD EPYC).", "r²SCAN single point, 11 runs: from 7 s (4 atoms, 432 k-points, light settings) to 26 s (8 atoms, 256 k-points, spin-polarised, light settings) on 4 vCPUs (AMD EPYC), summing to 2.5 min.", "r²SCAN relaxation, 2 runs (4 atoms, 512 k-points, spin-polarised, 4 steps): 23 to 24 s each on 4 vCPUs (AMD EPYC).", "r²SCAN relaxation (4 atoms, 2,800 k-points, 5 steps): 14 s on 16 vCPUs (AMD EPYC).", "r²SCAN single point with band energies (4 atoms, 576 k-points, bands at 269 k-points): 18 s on 4 vCPUs (AMD EPYC).", "Together these used 19 vCPU-minutes."]}}